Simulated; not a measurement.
{"formula": "K3Pb2NpTe6", "space_group": "C2/m", "property": "electric field gradients and quadrupole couplings", "method": {"name": "r²SCAN+rVV10", "program": "dft", "known_error": "In our tests on 74 crystals, none a known magnet or with a U, 83 quadrupole couplings lay typically 10% from the measured ones, but small ones can be far off, and in four salts with nearly degenerate d orbitals Fe's Mössbauer splittings were mostly 1.6 to 3 times too large."}, "notes": ["The gradients are for atoms at rest. Vzz is the tensor's principal value of largest size. A coupling is the size of eQVzz/h, for the isotope's tabulated quadrupole moment Q (Stone, IAEA, INDC(NDS)-0833, 2021). A site's number counts its element's sites in the structure's order.", "Spin–orbit coupling is left out, which can move the gradients at and beside Pb, Np and Te. In our tests it moved some heavy elements' by next to nothing, and Bi's in Bi₂Se₃ by over half.", "We haven't compared a gradient at Pb with measurement, so the known error doesn't cover it.", "The gradients are those of the magnetic state, whose order, uneven filling of the orbitals or slight distortion can give a site a gradient or an asymmetry that the structure's symmetry forbids. Where it makes a site's atoms differ, the largest is given. An NQR line leaves out the hyperfine field of that order, which would split it.", "The remaining notes are on the crystal's structure and ground state.", "A partly filled 5f shell has several states in r²SCAN, and a calculation can end in one that is up to 0.1 eV per atom above the lowest, with another gap and another ranking of the magnetic orders. In our tests, r²SCAN's volumes for metals with moments on uranium, plutonium or americium ran from 6% too small to 15% too large.", "The ground state's moments on neptunium are the spins alone, without the orbital moments that spin–orbit coupling brings. The real moments on neptunium, and their order, may be quite different, and in many such metals they vanish.", "r²SCAN+rVV10 can give a metal moments that are too large, or that the real one lacks, and can choose the wrong order."], "caution": "Some of these results are doubtful; see the notes after them.", "structure": {"cell": {"a": 7.926, "b": 13.705, "c": 8.515, "beta": 108.04}, "sites": [["K", "2a", 0, 0, 0], ["K", "4g", 0, 0.3258, 0], ["Pb", "4h", 0, 0.1653, 0.5], ["Np", "2d", 0, 0.5, 0.5], ["Te", "4i", 0.2562, 0, 0.7166], ["Te", "8j", 0.2294, 0.3412, 0.7137]], "relaxed_in": "r²SCAN+rVV10", "starting_structure": "a calculated one from the Alexandria database"}, "values": {"sites": {"K1": {"Vzz_1e21_V_per_m2": -1.09, "asymmetry": 0.27, "Vzz_axis": "at 40° to its shortest bond (to Te)", "isotope": "39K", "quadrupole_coupling_size_MHz": 1.59, "highest_NQR_line_MHz": 0.807}, "K2": {"Vzz_1e21_V_per_m2": -0.9, "asymmetry": 0.01, "Vzz_axis": "at 37° to its shortest bond (to Te)", "isotope": "39K", "quadrupole_coupling_size_MHz": 1.32, "highest_NQR_line_MHz": 0.658}, "Pb": {"Vzz_1e21_V_per_m2": -2.27, "asymmetry": 0.09}, "Np": {"Vzz_1e21_V_per_m2": null}, "Te1": {"Vzz_1e21_V_per_m2": -14.9, "asymmetry": 0.03}, "Te2": {"Vzz_1e21_V_per_m2": -14.2, "asymmetry": 0.17}}}, "ground_state": {"method": "r²SCAN+rVV10", "program": "dft", "energy_above_hull_meV_per_atom": 35, "magnetic_order": "antiferromagnetic", "kind_of_order_is_decided_in_this_method": false}, "notes_on_the_results": {"notes": ["In 10²¹ V/m², Vzz comes out as +0.63 (asymmetry 0.01) at Np. That isn't given as a value, since the f shell may be partly filled, and this calculation can't be relied on for which of its orbitals are filled.", "At Pb, Te1 and Te2, a coarser mesh of k-points may change the gradient by up to a quarter, or by 0.04 × 10²¹ V/m² where it is small.", "The remaining notes are on the crystal's structure and ground state.", "The magnetic order is undecided, since the lowest states are too close to rank with confidence.", "The ground state's Fermi level lies about 0.3 eV below a gap of about 0.7 eV, with 2 holes between them for every 24 atoms. DFT can miss strong correlation in the 5f bands of neptunium, so the real states at the Fermi level may be quite different."]}, "run_times": {"this_property": ["r²SCAN+rVV10 single point with electric field gradients, 2 runs (24 atoms, spin-polarised): 6.3 min (147 k-points) and 15 min (216 k-points) on 16 vCPUs (Intel Xeon)."]}}